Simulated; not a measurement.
{"formula": "ZrSe2", "space_group": "P2_1/m", "property": "electric field gradients and quadrupole couplings", "method": {"name": "r²SCAN", "program": "dft", "known_error": "In our tests on 74 crystals, 83 quadrupole couplings of various elements lay typically 10% from the measured ones, and within 25% four times in five, though small ones can be far off."}, "notes": ["The gradients are for atoms at rest. Vzz is the tensor's principal value of largest size. A coupling is the size of eQVzz/h, for the isotope's tabulated quadrupole moment Q (Stone, IAEA, INDC(NDS)-0833, 2021). A site's number counts its element's sites in the structure's order."], "values": {"sites": {"Zr": {"Vzz_1e21_V_per_m2": -5.17, "asymmetry": 0.33, "Vzz_axis": "at 41° to its shortest bond (to Se)", "isotope": "91Zr", "quadrupole_coupling_size_MHz": 22.0, "highest_NQR_line_MHz": 6.46}, "Se1": {"Vzz_1e21_V_per_m2": 2.1, "asymmetry": 0.3}, "Se2": {"Vzz_1e21_V_per_m2": -3.03, "asymmetry": 0.23}}}, "structure": {"cell": {"a": 5.414, "b": 3.97, "c": 6.935, "beta": 107.93}, "sites": [["Zr", "2e", 0.1346, 0.25, 0.2737], ["Se", "2e", 0.7232, 0.25, 0.4308], ["Se", "2e", 0.7281, 0.25, 0.9352]], "relaxed_in": "r²SCAN", "starting_structure": "a calculated one from the Alexandria database"}, "ground_state": {"method": "r²SCAN", "program": "dft", "energy_above_hull_meV_per_atom": 72, "magnetic_order": "none"}, "notes_on_the_results": {"notes": ["The remaining notes are on the crystal's structure and ground state.", "The crystal lies 72 meV per atom above another structure of this formula, one from the Materials Project in space group P-3m1.", "At its size, the gap in r²SCAN is typically 20 to 40% too narrow, by our tests, and can be under half the real one."]}, "run_times": {"this_property": ["r²SCAN single point with electric field gradients (6 atoms, 270 k-points): 13 s on 4 vCPUs (AMD EPYC)."]}}